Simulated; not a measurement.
{"formula": "Cs3Cd2Cl7", "space_group": "I4/mmm", "property": "band gap", "method": {"name": "HSE06, without phonons or spin–orbit coupling, but for the values that name the coupling", "program": "dft", "known_error": "In our tests on 31 oxides and halides of Zn, Cd, Ga, In, Ge, Sn or Sb, HSE06's gap was nearly always narrower than the measured one, by 0.55 eV on average."}, "notes": ["Coordinates of k are in the reciprocal axes of the conventional cell."], "structure": {"cell": {"a": 5.228, "c": 27.181}, "sites": [["Cs", "2a", 0, 0, 0], ["Cs", "4e", 0, 0, 0.1815], ["Cd", "4e", 0, 0, 0.4027], ["Cl", "2b", 0, 0, 0.5], ["Cl", "4e", 0, 0, 0.3079], ["Cl", "8g", 0, 0.5, 0.0936]], "relaxed_in": "r²SCAN+rVV10", "starting_structure": "a calculated one, made by putting other elements into a structure from the Materials Project or the Crystallography Open Database and relaxing it with the learned potential PET-OMat"}, "values": {"band_gap_eV": 3.86, "gap_type": "indirect", "valence_top_at": "zone-boundary point k = (0.5, 0.5, 0.5)", "conduction_bottom_at": "Γ", "least_direct_gap_eV": 4.4, "least_direct_gap_at": "Γ", "band_gap_with_spin_orbit_eV": 3.85}, "measured": ["Measured on Cs3Cd2Cl7 (Ruddlesden-Popper n=2, I4/mmm): optical gap 4.7 eV (nanostructure, diffuse reflectance UV-vis)."], "ground_state": {"method": "r²SCAN+rVV10", "program": "dft", "energy_above_hull_meV_per_atom": 0, "band_gap_eV": 3.15, "magnetic_order": "none"}, "notes_on_the_results": {"notes": ["The gap with spin–orbit coupling is HSE06's, less the 0.01 eV that the coupling takes from the gap in r²SCAN on this structure."]}, "run_times": {"this_property": ["HSE06 single point with band energies (12 atoms, 25 k-points, bands at 4 k-points): 15 s on 16 vCPUs (AMD EPYC).", "r²SCAN single point, 2 runs (12 atoms): 9 s (25 k-points) and 12 s (100 k-points) on 4 vCPUs (Intel Xeon).", "r²SCAN single point with band energies, 2 runs (12 atoms, 25 k-points): 9 s (bands at 10 k-points) and 25 s (bands at 29 k-points) on 4 vCPUs (Intel Xeon).", "r²SCAN+SOC single point with band energies (12 atoms, 25 k-points, with a search for the band edges over many further k-points): 9 s on 16 vCPUs (AMD EPYC).", "Together these used 10 vCPU-minutes.", "Of these, the runs added for a study of the band edges with spin–orbit coupling (methods run: r²SCAN, r²SCAN+SOC) used 6.1 vCPU-minutes.", "A calculation may also rest on runs that weren't added for it."]}}